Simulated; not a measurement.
{"formula": "AgSe3", "space_group": "I4/mmm", "property": "Bader charges", "method": {"name": "r²SCAN, with Bader's analysis of the density", "program": "our DFT code", "known_error": "In our tests on over 100 crystals, our DFT code's and VASP's mean charges of an element differed by 0.01 e in the median, and by about 0.3 e at most, in perchlorates, where our DFT code's match a calculation with all the electrons."}, "notes": ["Sites are numbered by element in the order of the structure's list, and are given only where an element's atoms differ by 0.05 e or more.", "A Bader charge is not an oxidation state: in a salt it's usually smaller, and in an alloy it also counts how the atoms share the space.", "Our own script averages the atoms' charges, and gives any maximum of the density on a bond between two like atoms of a non-metal or metalloid to those atoms.", "Electrons between the atoms, as in an electride, count as an atom's unless the density has a maximum there."], "caution": "The crystal's structure or ground state is in some doubt; see the notes after the results.", "structure": {"cell": {"a": 3.958, "c": 11.001}, "sites": [["Ag", "2a", 0, 0, 0], ["Se", "2b", 0, 0, 0.5], ["Se", "4e", 0, 0, 0.2559]], "relaxed_in": "r²SCAN", "starting_structure": "a calculated one from the Alexandria database"}, "values": {"mean_charges_e": {"Ag": 0.41, "Se": -0.14}, "charges_of_unlike_sites_e": {"Se1": -0.24, "Se2": -0.09}, "mean_basin_volumes_Å3": {"Ag": 18.7, "Se": 22.5}}, "ground_state": {"method": "r²SCAN", "program": "our DFT code", "energy_above_hull_meV_per_atom": 118, "magnetic_order": "none"}, "notes_on_the_results": {"notes": ["The remaining notes are on the crystal's structure and ground state.", "Another structure of this formula, one built by analogy in space group Im-3m, lies 8 meV per atom below the crystal."]}, "run_times": {"this_property": ["Our DFT code, r²SCAN single point with Bader charges (4 atoms, 2,304 k-points): 23 s on 4 vCPUs (Intel Xeon)."]}}